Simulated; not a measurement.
{"material": "amorphous SiO₂/largely crystalline HfO₂ with an oxide layer of 75% Sr and 25% Ca", "family": "dipole layers between amorphous silica and largely crystalline hafnia", "design": {"dopant": "Sr", "codopant": "Ca", "share": 25}, "added_cations_1e14_per_cm2": {"Ca": 1.81, "Sr": 5.44}, "method": "Learned potentials made this structure. NEP89 quenched the two films, and PET-MAD relaxed them, and then, with every mass set to 25 u, melted the middle of the stack at 5000 K, held it at 3200 K for 4.5 ps, cooled it to 1400 K in 9 ps and then to 100 K, and relaxed it. r²SCAN at 500 eV (PAW, Γ point, dipole correction) then relaxed it for up to 12 steps, towards 0.12 eV/Å. Atoms tagged 0 stayed where the potentials put them, and those tagged 2 moved as one body. The undoped stacks' and crystalline oxides' values were calculated beforehand in the DFT code, with the same PAW files. A threshold shift is the vacuum step of a blank, which is the same stack with a layer of HfO₂, less this stack's.", "check_against_measurements": "This method missed its check: for six elements, differences between mean shifts were 0.32 V off, where 0.25 was allowed and predicting no change gives 0.44. That supports a large change's direction, and not its size. The other quantities are unchecked. No measured shift was compared for Ca. Measured with Sr alone, in other stacks: the most negative of five caps of unknown dose (Kirsch et al., Applied Physics Letters, 2008), whose shifts were 0.25 to 0.6 V in size (Sivasubramani et al., VLSI Symposium 2007).", "limits": "There is no silicon channel, gate metal or fixed charge, and the layer was put at the interface by hand. The potentials have no explicit long-range electrostatics. PET-MAD's energies favour large dipoles more than r²SCAN's do, so it probably exaggerates differences between layers. The slab's free faces can set its gap. The melt's height is fixed by an assumed volume for each oxide, which the added thickness mostly repeats.", "note": "This is one small glass. Its step scatters from glass to glass by 0.6 to 1.2 V, depending on the layer, so only the mean of many is a prediction. A state's shares are as the DFT code divides it among the atoms, and another division would give other shares.", "zero_of_the_shifts": "The blank only adds HfO₂ to HfO₂, which should shift nothing, yet its vacuum step lies 0.26 ± 0.05 V from that of the stack with no layer, for an unknown cause. So the zero of these shifts is unsure by about that much, and those from the blank were mostly more negative than the measured ones.", "threshold_shift_of_all_cells_V": {"mean": -1.085, "standard_error": 0.088, "cells": 127, "mean_from_the_stack_with_no_layer": -0.816}, "r2SCAN": {"vacuum_step_hafnia_less_silica_eV": -0.528, "slab_gap_eV": 4.221, "highest_filled_state_shares": {"Si": 0.02, "O": 0.95, "Hf": 0.0, "Sr": 0.02, "Ca": 0.0}, "lowest_empty_state_shares": {"Si": 0.03, "O": 0.46, "Hf": 0.46, "Sr": 0.05, "Ca": 0.01}, "threshold_shift_V": -0.952, "largest_force_left_eV_per_angstrom": 0.094, "dopants": {"Ca": {"effective_coordination_number": 4.8, "oxygen_bond_angstrom": 2.349, "share_of_its_oxygens_on_Si": 0.6, "share_of_its_oxygens_on_Hf": 0.5}, "Sr": {"effective_coordination_number": 5.25, "oxygen_bond_angstrom": 2.548, "share_of_its_oxygens_on_Si": 0.8, "share_of_its_oxygens_on_Hf": 0.36}}, "Si_O_Si_bridges": 38, "oxygens_on_one_Si": 20, "O_O_bonds": 0}, "structure_from_the_learned_potentials": {"cell_angstrom": [10.5, 10.5, 29.0], "elements": "Si O Si O O O O O O Si O O Si O O O Si O O O Si O O O Si O O O O O Si O Si Si Si Si Si Si O O O O O Si Si O O O Si O O Si O Si Si O O Si O Si O O O O Si O O O O O Si O O Hf O O O O O O O O Hf Hf O Hf O O Hf O O O O O O O O O Hf Hf Hf Hf Hf Hf Hf O Hf O O O O O Hf Hf Hf Hf O O O Hf O O O Hf O O O Hf O O O O O Hf Hf O O O O Hf O Hf O O O Sr Sr Sr O O O Ca O Sr Sr O O O Sr Ca", "tags": "0010100110000100011111110000010100001110001101101101011001100100011011102112212211121121212121122212121112211112112122112222112222121221121212211111111111111111", "positions_angstrom": [[4.132, 8.754, 5.896], [2.688, 8.373, 5.195], [1.985, 9.717, 13.422], [7.721, 10.191, 6.258], [3.42, 10.268, 10.298], [3.812, 10.216, 6.504], [1.936, 1.716, 6.015], [7.85, 1.262, 11.893], [4.906, 1.764, 10.072], [5.612, 3.394, 6.608], [0.353, 2.418, 8.105], [10.269, 0.332, 6.611], [8.254, 7.881, 8.432], [9.494, 2.869, 10.306], [8.756, 3.938, 7.867], [3.432, 5.638, 8.315], [9.342, 2.672, 8.698], [2.295, 2.132, 10.77], [4.908, 2.718, 12.818], [4.67, 4.343, 10.585], [8.356, 6.626, 15.423], [10.058, 3.864, 14.669], [10.241, 8.57, 19.965], [1.367, 6.317, 9.867], [0.407, 1.832, 6.566], [3.043, 1.366, 8.284], [9.001, 9.326, 8.415], [4.945, 4.82, 6.185], [0.233, 7.231, 5.516], [9.904, 4.198, 17.373], [9.237, 6.753, 5.954], [3.551, 7.72, 9.888], [8.638, 3.799, 6.24], [2.546, 6.866, 8.94], [3.883, 5.871, 6.76], [1.753, 7.31, 6.042], [4.415, 4.175, 12.315], [8.201, 2.691, 11.375], [8.377, 2.294, 16.067], [9.83, 2.774, 5.739], [2.514, 5.866, 5.864], [5.71, 3.415, 8.212], [0.633, 0.061, 13.488], [9.781, 3.077, 16.126], [7.04, 8.724, 6.038], [4.312, 9.078, 15.769], [3.302, 0.216, 13.644], [8.46, 1.379, 8.22], [5.566, 3.223, 9.807], [2.149, 8.814, 12.002], [4.424, 7.41, 6.784], [0.246, 5.634, 17.106], [5.634, 8.903, 5.234], [9.496, 4.739, 13.371], [2.714, 8.915, 15.98], [9.16, 6.843, 7.577], [8.917, 5.226, 5.527], [3.304, 1.312, 9.88], [8.102, 7.389, 9.947], [3.354, 1.25, 6.716], [6.888, 8.104, 7.56], [0.156, 6.508, 18.495], [7.098, 3.296, 5.943], [4.581, 2.198, 6.204], [8.854, 0.055, 7.37], [4.906, 8.709, 11.82], [7.039, 3.366, 10.435], [1.863, 7.658, 7.661], [0.069, 5.156, 12.285], [5.417, 5.276, 12.933], [3.521, 8.864, 11.064], [8.114, 7.74, 5.292], [9.188, 1.529, 23.751], [6.59, 1.67, 17.449], [7.468, 6.822, 18.292], [6.379, 1.527, 23.801], [9.189, 5.032, 23.749], [7.838, 8.677, 20.147], [1.449, 3.278, 21.99], [3.944, 8.528, 23.752], [4.824, 0.492, 17.523], [2.917, 5.05, 20.123], [1.306, 8.51, 18.754], [10.483, 10.276, 23.378], [5.439, 3.53, 16.943], [4.087, 3.303, 19.774], [3.939, 1.534, 23.747], [2.603, 7.972, 20.122], [7.816, 1.529, 22.278], [5.465, 1.798, 19.441], [3.98, 6.777, 21.792], [4.986, 8.583, 19.233], [9.195, 8.53, 23.752], [5.499, 4.96, 19.763], [0.478, 2.007, 16.328], [3.936, 5.032, 23.753], [6.378, 5.027, 23.803], [3.974, 3.285, 21.792], [6.509, 5.063, 17.949], [5.233, 6.778, 23.378], [4.158, 0.748, 15.562], [2.568, 5.029, 22.276], [9.055, 3.175, 19.658], [8.924, 6.976, 19.666], [4.17, 6.658, 19.633], [6.699, 3.279, 21.989], [10.486, 6.778, 23.374], [7.536, 3.313, 18.356], [7.952, 8.171, 15.546], [8.136, 1.492, 20.206], [0.067, 1.962, 19.224], [9.225, 3.277, 21.795], [3.44, 4.215, 16.679], [1.484, 1.273, 18.032], [7.816, 5.029, 22.278], [4.336, 0.017, 19.548], [9.228, 10.277, 21.794], [1.13, 5.029, 23.8], [1.693, 5.182, 16.579], [9.02, 10.241, 19.529], [1.129, 1.527, 23.805], [6.385, 8.53, 23.804], [6.702, 10.277, 21.986], [5.229, 3.279, 23.376], [2.264, 0.017, 16.286], [6.081, 1.19, 15.407], [6.704, 6.78, 21.992], [5.236, 10.277, 23.376], [1.452, 10.279, 21.99], [3.979, 10.275, 21.795], [3.388, 2.674, 15.39], [9.229, 6.78, 21.792], [0.034, 10.128, 17.998], [2.572, 8.53, 22.278], [2.565, 1.529, 22.279], [2.926, 1.615, 20.192], [2.837, 3.005, 18.085], [1.455, 6.78, 21.984], [8.425, 5.061, 20.15], [10.479, 3.277, 23.378], [7.721, 0.024, 17.904], [7.821, 8.529, 22.279], [1.136, 8.527, 23.801], [4.481, 5.878, 17.636], [9.876, 6.473, 16.041], [6.541, 3.585, 14.494], [5.954, 6.661, 11.055], [1.88, 2.365, 13.454], [8.419, 3.712, 12.653], [7.301, 5.514, 16.006], [8.638, 6.057, 13.849], [6.246, 8.646, 17.209], [2.501, 10.169, 18.799], [9.574, 10.274, 15.625], [5.639, 0.517, 12.296], [2.165, 7.888, 17.068], [2.84, 4.392, 12.499], [1.959, 8.556, 14.574], [10.337, 7.379, 11.306], [1.515, 4.237, 10.707]]}, "structure_after_r2SCAN": {"cell_angstrom": [10.5, 10.5, 29.0], "elements": "Si O Si O O O O O O Si O O Si O O O Si O O O Si O O O Si O O O O O Si O Si Si Si Si Si Si O O O O O Si Si O O O Si O O Si O Si Si O O Si O Si O O O O Si O O O O O Si O O Hf O O O O O O O O Hf Hf O Hf O O Hf O O O O O O O O O Hf Hf Hf Hf Hf Hf Hf O Hf O O O O O Hf Hf Hf Hf O O O Hf O O O Hf O O O Hf O O O O O Hf Hf O O O O Hf O Hf O O O Sr Sr Sr O O O Ca O Sr Sr O O O Sr Ca", "tags": "0010100110000100011111110000010100001110001101101101011001100100011011102112212211121121212121122212121112211112112122112222112222121221121212211111111111111111", "positions_angstrom": [[4.132, 8.754, 5.896], [2.688, 8.373, 5.195], [2.024, 9.594, 13.288], [7.721, 10.191, 6.258], [3.535, 10.236, 10.272], [3.812, 10.216, 6.504], [1.936, 1.716, 6.015], [7.926, 1.238, 11.887], [4.929, 1.749, 10.034], [5.612, 3.394, 6.608], [0.353, 2.418, 8.105], [10.269, 0.332, 6.611], [8.254, 7.881, 8.432], [9.519, 2.843, 10.292], [8.756, 3.938, 7.867], [3.432, 5.638, 8.315], [9.342, 2.672, 8.698], [2.31, 2.067, 10.758], [4.981, 2.626, 12.695], [4.697, 4.336, 10.585], [8.465, 6.582, 15.214], [10.118, 3.828, 14.465], [10.366, 8.479, 19.731], [1.386, 6.331, 9.877], [0.407, 1.832, 6.566], [3.043, 1.366, 8.284], [9.001, 9.326, 8.415], [4.945, 4.82, 6.185], [0.233, 7.231, 5.516], [9.996, 4.146, 17.123], [9.237, 6.753, 5.954], [3.617, 7.708, 9.804], [8.638, 3.799, 6.24], [2.546, 6.866, 8.94], [3.883, 5.871, 6.76], [1.753, 7.31, 6.042], [4.43, 4.093, 12.303], [8.224, 2.663, 11.325], [8.488, 2.203, 15.864], [9.83, 2.774, 5.739], [2.514, 5.866, 5.864], [5.71, 3.415, 8.212], [0.638, -0.124, 13.376], [9.877, 3.012, 15.902], [7.04, 8.724, 6.038], [4.435, 8.973, 15.548], [3.321, 0.116, 13.471], [8.46, 1.379, 8.22], [5.575, 3.211, 9.797], [2.186, 8.731, 11.858], [4.424, 7.41, 6.784], [0.365, 5.568, 16.862], [5.634, 8.903, 5.234], [9.556, 4.721, 13.194], [2.846, 8.785, 15.787], [9.16, 6.843, 7.577], [8.917, 5.226, 5.527], [3.34, 1.276, 9.87], [8.111, 7.39, 9.948], [3.354, 1.25, 6.716], [6.888, 8.104, 7.56], [0.285, 6.425, 18.257], [7.098, 3.296, 5.943], [4.581, 2.198, 6.204], [8.854, 0.055, 7.37], [4.96, 8.624, 11.788], [7.065, 3.312, 10.378], [1.863, 7.658, 7.661], [0.128, 5.082, 12.101], [5.401, 5.183, 12.982], [3.595, 8.81, 11.0], [8.114, 7.74, 5.292], [9.349, 1.44, 23.518], [6.696, 1.579, 17.249], [7.623, 6.734, 18.04], [6.54, 1.437, 23.568], [9.35, 4.942, 23.516], [7.962, 8.572, 19.911], [1.61, 3.188, 21.756], [4.105, 8.438, 23.519], [4.923, 0.407, 17.305], [3.054, 4.961, 19.886], [1.437, 8.472, 18.535], [10.644, 10.186, 23.145], [5.571, 3.441, 16.713], [4.234, 3.222, 19.545], [4.1, 1.444, 23.514], [2.734, 7.905, 19.892], [7.977, 1.439, 22.045], [5.61, 1.702, 19.21], [4.141, 6.687, 21.559], [5.104, 8.503, 18.987], [9.356, 8.44, 23.519], [5.641, 4.887, 19.536], [0.597, 1.952, 16.042], [4.097, 4.942, 23.52], [6.539, 4.938, 23.569], [4.135, 3.195, 21.559], [6.647, 4.977, 17.733], [5.394, 6.688, 23.145], [4.267, 0.638, 15.36], [2.729, 4.94, 22.043], [9.194, 3.095, 19.429], [9.068, 6.877, 19.427], [4.283, 6.576, 19.395], [6.86, 3.189, 21.756], [10.647, 6.689, 23.14], [7.655, 3.219, 18.141], [8.022, 8.115, 15.317], [8.315, 1.392, 19.962], [0.262, 2.017, 18.929], [9.386, 3.187, 21.562], [3.564, 4.138, 16.43], [1.616, 1.224, 17.759], [7.977, 4.939, 22.045], [4.452, -0.064, 19.327], [9.389, 10.187, 21.561], [1.29, 4.939, 23.566], [1.801, 5.086, 16.332], [9.119, 10.125, 19.296], [1.29, 1.438, 23.572], [6.546, 8.44, 23.57], [6.863, 10.188, 21.753], [5.389, 3.189, 23.143], [2.37, -0.118, 16.08], [6.187, 1.062, 15.179], [6.865, 6.69, 21.758], [5.397, 10.187, 23.143], [1.613, 10.189, 21.757], [4.14, 10.185, 21.562], [3.48, 2.546, 15.21], [9.39, 6.69, 21.559], [0.146, 10.089, 17.792], [2.732, 8.44, 22.045], [2.726, 1.439, 22.046], [3.096, 1.54, 19.976], [2.987, 2.936, 17.855], [1.616, 6.69, 21.751], [8.557, 4.975, 19.908], [10.64, 3.187, 23.145], [7.829, -0.079, 17.659], [7.982, 8.439, 22.046], [1.297, 8.437, 23.568], [4.628, 5.785, 17.408], [9.996, 6.432, 15.808], [6.626, 3.453, 14.355], [6.072, 6.597, 11.18], [1.854, 2.234, 13.378], [8.41, 3.748, 12.541], [7.445, 5.429, 15.766], [8.763, 6.101, 13.616], [6.344, 8.546, 16.984], [2.61, 10.126, 18.59], [9.563, 10.224, 15.461], [5.725, 0.426, 12.189], [2.345, 7.766, 16.907], [2.857, 4.283, 12.494], [2.079, 8.397, 14.4], [10.346, 7.377, 11.325], [1.627, 4.225, 10.638]]}, "run_times": ["melt and quench of 2 cells with the learned potential PET-MAD, 64 runs (160 atoms): 2,532 to 5,174 s each on 4 vCPUs (AMD EPYC, Intel Xeon).", "r²SCAN relaxation, 127 runs (160 atoms): 103 to 1,049 s each on 16 vCPUs (AMD EPYC, Intel Xeon).", "HSE06 single point, 4 runs (160 atoms): 415 to 643 s each on 16 vCPUs (AMD EPYC)."]}